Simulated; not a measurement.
{"formula": "Ra3ZnNb2O9", "space_group": "P-3m1", "property": "refractive index and optical absorption", "method": {"name": "r²SCAN by independent particles, moved to HSE06's gap, without excitons, local fields, phonons or spin–orbit coupling", "program": "dft", "known_error": "In our tests on 54 crystals with direct gaps over 1.2 eV, it missed the refractive index measured below the gap by 3% on average, while Abbe numbers were about a quarter too high, and absorption near the edge was often only half the measured."}, "notes": ["The onsets share the error of HSE06's gap. In our tests on 35 oxides of early transition metals to which it gave over 4 eV, HSE06's gap was always wider than the measured one, mostly an edge of absorption, by 1.0 eV on average.", "The remaining notes are on the crystal's structure and ground state.", "Nearly all the compounds of Ra from which the hull is built are copies of like elements' compounds, so a missing competing phase is likelier than usual.", "In a wide-gap oxide of Ti, V, Nb, Ta, Mo or W, the gap in r²SCAN is typically 0 to 15% below the measured edge of absorption, by our tests."], "caution": "Some of these results are doubtful; see the notes after them.", "structure": {"cell": {"a": 5.867, "c": 7.205}, "sites": [["Ra", "1a", 0, 0, 0], ["Ra", "2d", "1/3", "2/3", 0.3351], ["Zn", "1b", 0, 0, 0.5], ["Nb", "2d", "1/3", "2/3", 0.8238], ["O", "3e", 0.5, 0, 0], ["O", "6i", 0.1739, 0.8261, 0.6776]], "relaxed_in": "r²SCAN", "starting_structure": "a guess, made by putting other elements into another crystal's structure, with its cell estimated from like compounds, by learned potentials and a fit to DFT's volumes"}, "values": {"refractive_index_at_long_wavelengths": 2.15, "electronic_permittivity": 4.63, "refractive_index_at_589_nm": 2.21, "refractive_index_at_589_nm_by_polarisation": {"across c": 2.21, "along c": 2.19}, "birefringence_at_long_wavelengths": 0.02, "birefringence_at_589_nm": 0.022, "abbe_number": 28, "onset_of_direct_absorption_at_1_per_μm_eV": 4.52, "onset_above_band_gap_eV": 0.17, "onset_of_direct_absorption_at_10_per_μm_eV": 4.68, "direct_absorption_at_589_nm_per_μm": 0, "efficiency_of_an_ideal_solar_cell_0.5_μm_thick_by_direct_absorption_percent": 0.0}, "ground_state": {"method": "r²SCAN", "program": "dft", "energy_above_hull_meV_per_atom": 0, "magnetic_order": "none"}, "notes_on_the_results": {"notes": ["Every transition is moved up by 0.96 eV, which makes the least direct gap 4.51 eV, as in HSE06. The band gap in HSE06 is 4.35 eV, and without phonons nothing is absorbed between the two.", "The transition across r²SCAN's least direct gap, at Γ, is weak: its Kane energy 2|p|²/m is 0.16 eV, as a mean over polarisations (0.24 across c and 0.00 along c). That is summed over the 2 transitions within about 0.03 eV of the lowest. The first transition at that point whose mean Kane energy is 1 eV or more lies 0.19 eV higher.", "The polarisations' onsets lie close together: their spread, from where one reaches 1 per μm to where all do, is 0.05 eV.", "Up to 12 eV, the mean ε₂, smoothed by 0.1 eV, has peaks of 6.5 at 6.2 eV and 4.9 at 9.5 eV.", "Spin–orbit coupling, which is left out, narrows the least direct gap by 0.19 eV, and may move the onsets by as much."]}, "run_times": {"this_property": ["HSE06 single point with band energies (15 atoms, 36 k-points, bands at 3 k-points): 25 s on 16 vCPUs (Intel Xeon).", "r²SCAN single point with independent-particle optics, 2 runs (15 atoms, 100 k-points): 28 s (1 k-point for the optics, 52 empty bands) and 22 min (71 empty bands, k·p interpolation between the k-points) on 4 vCPUs (Intel Xeon).", "Together these used 96 vCPU-minutes."]}}